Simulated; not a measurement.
{"fragment": "CH2OH", "formula": "CH3O", "covered_by": "(EtCp)*, 3 in the cell, or 1.7 a nm²", "abbreviations": {"EtCp": "ethylcyclopentadienyl, C7H9"}, "face": "Rh(211)", "about": "Part of a network of reactions for the thermal atomic layer deposition of Rh on itself. The slab was cut from the crystal at rev-vdW-DF2's lattice (a = 3.811 Å), and is 8.4 Å thick, with its lowest 50% of atoms held. It has (111) terraces three atoms wide, between (100) steps. In rev-vdW-DF2's tests of this slab with Cl, CO and an adatom, a finer k-mesh than the energies' moved an energy of adsorption by up to 0.02 eV (1.3%), a wider cell (where the site was the same) by 0.006 eV (0.4%), and more held layers by 0.03 eV (1.7%), where the percentages are of those energies' mean size. The clean slab has no moment in rev-vdW-DF2, but r²SCAN+rVV10 has a magnetic state that is 2 meV an atom lower, which isn't used.", "method": "Plane-wave PAW DFT in our DFT code. rev-vdW-DF2 made the structures and vibrations, from starts that learned potentials proposed, and r²SCAN+rVV10, optB88-vdW and RPBE are single points on those structures. optB88-vdW is close kin to rev-vdW-DF2, so their agreement shows little. RPBE has no dispersion, so it binds large fragments too weakly, to the slab and to each other. A star marks what is adsorbed. Energies are electronic, with no zero-point energy unless they say so. PET-MAD ran with D3 dispersion. The slab is Rh120, with its lowest 60 atoms held, in a cell of 1.78 nm² by 25 Å, with a dipole correction. Its k-mesh is 2×2 shifted for structures and 2×2 shifted for energies, which are extrapolated from a Gaussian smearing of 0.2 eV. Each energy had a search for lower electronic states. rev-vdW-DF2's also tested for a magnet, and the other methods have spin only where it found one. In a bond or a structure the slab's atoms are marked (s) and the layer's (l), and z is from the slab's highest atom under the layer alone. Atoms count as bonded within 1.22 times the sum of their covalent radii plus 0.1 Å, and hollows of different stacking aren't told apart. Wavenumbers are with the slab held still, so by the reduced mass the stretch of a bond to one of its atoms is too low, by up to about half where that atom is much the lighter. The layer is held still too, so the stretch of a heavy atom's bond to one of its light atoms can be several times too low. The layer's copies are spectators, and whatever the equation names is added to them. Every structure has that same count, which stay whole on the slab but are arranged anew, and its energy is taken against the layer alone, as its own search arranged it, which needn't be the lowest way. What is added can squeeze the spectators into the rest of a small cell, which can cost more than on a wide face at this coverage. Only a metal atom that is added, bare or in a complex, may bond to spectators, and not if one of its ligands is their like. Any other bond to one counts as another species, and so as another step. Whether such a layer would form, or last at a process's temperature, isn't tested here.", "the_layer_alone_in_rev-vdW-DF2": {"copies_by_their_bonds": {"C to 1 Rh (×5)": 3}}, "known_errors": ["Against 9 binding energies of H, O and small molecules on Ru, Rh and Ir, derived from measurements, the mean absolute error was 0.33 eV (29% of the mean size) in rev-vdW-DF2, 0.49 (43%) in r²SCAN+rVV10, 0.33 (29%) in optB88-vdW and 0.29 (25%) in RPBE. In rev-vdW-DF2, all of them were too strong. RPBE's error is mostly that of NH₃ and two alkanes, which it binds too weakly or not at all. In rev-vdW-DF2, 7 differences between them of over 0.2 eV (0.61 on average) were 25% off, and 100% had the right sign. So rev-vdW-DF2 missed our pass mark (0.2 eV and 25%, with differences under 50% off and 85% right in sign). Trends between faces are barely tested. No measured case had a halogen, a precursor or a large ligand, or was on Mo or a compound.", "That check is of clean faces. Among spectators only two values were checked, water's binding among O on Ru and CO's barrier to burning among O on Rh (with 0.44 of a layer, against the measured 0.5), and the mean absolute error was 0.18 eV (20% of the mean size) in rev-vdW-DF2, 0.33 (37%) in r²SCAN+rVV10, 0.18 (21%) in optB88-vdW and 0.27 (30%) in RPBE. These are too few for a pass.", "A lower arrangement may exist. A fragment that is no step's reactant has seldom had such a start.", "Of 161 random states and tops on covered faces, a search twice as long from another seed found one lower by over 0.1 eV for 29 (18%), by 1.12 eV at most, and only a higher one for 25. It found one for 1 of the 2 that had none.", "In 14 random cases with no spin in the narrower cells, VASP's r²SCAN+rVV10 gave the saddles' heights over their two ends within 0.008 eV of this program's on average (1.0% of their mean size), and 0.04 eV at worst."], "search": "The learned potential PET-MAD relaxed 66 starts, and then 32 changes to the lowest. Some were set aside, as a spectator broke up (6 starts); it bonded to a spectator (4 starts). Another learned potential relaxed the lowest again. DFT relaxed 4 of the proposed structures.", "reaction": "CH4(g) + H2O(g) → CH2OH* + 1.5 H2(g)", "its_energy_eV": {"covered": {"rev-vdW-DF2": 0.64, "r²SCAN+rVV10": 0.62, "optB88-vdW": 0.6, "RPBE": 1.48, "range": "0.88 eV, 105% of their mean size (0.04 eV without RPBE)", "signs": "agree"}, "clean": {"rev-vdW-DF2": 0.56, "r²SCAN+rVV10": 0.53, "optB88-vdW": 0.54, "RPBE": 1.35}}, "rise_from_the_clean_face_eV": {"rev-vdW-DF2": 0.08, "r²SCAN+rVV10": 0.09, "optB88-vdW": 0.06, "RPBE": 0.13, "range": "0.07 eV, of values near zero (0.03 eV without RPBE)", "signs": "agree"}, "in_rev-vdW-DF2": {"bonded": "C to 1 Rh; O to 1 Rh", "bonded_on_the_clean_face": "C to 1 Rh; O to 1 Rh", "bonds_to_the_slab_Å": {"C1–Rh(s)": [2.04], "O4–Rh(s)": [2.26]}, "own_bonds_Å": {"C1–H2": 1.1, "C1–H3": 1.1, "C1–O4": 1.45, "O4–H5": 0.99}, "bader_charge_e": -0.12, "bader_charges_e": {"C1": 0.29, "H2": 0.03, "H3": 0.02, "O4": -1.02, "H5": 0.55}, "work_function_eV": {"the_layer_alone": 3.95, "with_it": 3.9}, "wavenumbers_cm-1": "82 134 161 270 488 584 671 850 1058 1100 1293 1377 2939 3016 3280", "to_the_nearest_spectators_Å": ["H3–H(l) 2.12", "O4–H(l) 3.61", "H5–H(l) 3.75"], "structure_Å": "C1 0.00 0.00 1.72; H2 -0.71 -0.25 2.52; H3 0.99 -0.44 1.89; O4 0.10 1.45 1.70; H5 0.91 1.68 1.18; Rh(s) -0.79 -0.70 -0.03; Rh(s) -1.28 1.91 -0.03; H(l) 2.96 -1.23 1.85; H(l) -1.04 4.75 2.61; H(l) 1.27 5.39 1.60"}, "notes": ["Some of the clean face's values are from a cell of another width."], "run_times": ["a search for a fragment's layers with the learned potential PET-MAD (280 atoms): 9,642 s on 16 vCPUs (AMD EPYC).", "anneals by molecular dynamics, and relaxations with a learned potential, and not DFT (168 atoms): 119 s on one shared H100.", "relaxations with a learned potential, and not DFT, 2 runs (168 to 173 atoms): 2 s each on one shared H100.", "rev-vdW-DF2 relaxation of a slab in our DFT code, 8 runs (168 to 173 atoms): 383 to 1,523 s each on 16 vCPUs (AMD EPYC, Intel Xeon).", "rev-vdW-DF2 single point on a slab in our DFT code, with a search for lower electronic states, 4 runs (168 to 173 atoms): 90 to 859 s each on 16 vCPUs (AMD EPYC).", "a search for a fragment's poses with the learned potential PET-MAD (125 atoms): 189 s on 16 vCPUs (AMD EPYC).", "a search for a fragment's poses among spectators with the learned potential PET-MAD (173 atoms): 865 s on 16 vCPUs (AMD EPYC).", "r²SCAN+rVV10 single point on a slab in our DFT code, with a search for lower electronic states, 2 runs (168 to 173 atoms): 243 to 410 s each on 16 vCPUs (AMD EPYC, Intel Xeon).", "optB88-vdW single point on a slab in our DFT code, with a search for lower electronic states, 2 runs (168 to 173 atoms): 108 to 128 s each on 16 vCPUs (AMD EPYC, Intel Xeon).", "RPBE single point on a slab in our DFT code, with a search for lower electronic states, 2 runs (168 to 173 atoms): 85 to 163 s each on 16 vCPUs (AMD EPYC, Intel Xeon).", "rev-vdW-DF2 force constants of an adsorbate by finite differences in our DFT code (173 atoms): 4,781 s on 16 vCPUs (Intel Xeon)."]}